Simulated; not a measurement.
{"formula": "Li2Sr3", "space_group": "P4_2/mnm", "property": "surface energy and work function", "of": {"face": "(0 0 1)", "termination": "half a plane of Sr, with Li at 0.60 Å beneath it as cut"}, "method": {"name": "r²SCAN on a slab", "program": "dft", "known_error": "In our r²SCAN tests, work functions were 0.2 eV too low on average and up to 0.7 (37 faces of 16 crystals), and five elements' mean surface energies within 21% of measurement; compounds' are untested."}, "notes": ["The surface stress is rough: in our test on one face of a metal, it went from 0.8 to 1.9 N/m with the mesh and the thickness.", "The cut leaves half of one plane on each side, and a face that ends in a whole plane can have very different values.", "The cut breaks 16.6 Li–Sr (3.72 to 4.00 Å) and 14.5 Sr–Sr (4.15 to 4.48 Å) bonds per nm², for the two new faces together.", "The slab is bare and stoichiometric. A learned potential (PET-OMat) chose its cut and starting positions, from which r²SCAN relaxed it. A reconstruction may have been missed, and no other thickness was tried."], "structure": {"cell": {"a": 9.83, "c": 8.804}, "sites": [["Li", "8j", 0.1137, 0.1137, 0.1818], ["Sr", "4d", 0, 0.5, 0.25], ["Sr", "4f", 0.3506, 0.3506, 0], ["Sr", "4g", 0.2105, 0.7895, 0]], "relaxed_in": "r²SCAN", "starting_structure": "a measured one from the Crystallography Open Database", "slab": {"atoms": 40, "thickness_A": 17.6, "surface_cell": {"a": 9.83, "b": 9.83, "gamma": 90.0}}}, "values": {"surface_energy_J_per_m2": 0.48, "work_function_eV": 2.72, "tensile_surface_stress_averaged_over_directions_N_per_m": 0.1, "outer_atoms_move_out_from_slab_middle_A": {"Sr": -0.1}}, "ground_state": {"method": "r²SCAN", "program": "dft", "energy_above_hull_meV_per_atom": 0, "magnetic_order": "none"}, "notes_on_the_results": {"notes": ["Another cut of this face gives 0.43 J/m², as the mean of its two sides.", "Another cut of this face gives 0.46 J/m², as the mean of its two sides."]}, "run_times": {"this_property": ["The learned potential PET-OMat, first guess at the structure, which DFT may not use (20 atoms): 9 s on 4 vCPUs (Intel Xeon).", "The learned potential PET-OMat, screening and relaxations of candidate slabs, 3 runs (at most 112 atoms): from 45 s (1 face) to 3.4 min (14 faces) on 16 vCPUs, summing to 5.5 min.", "r²SCAN relaxation in a fixed cell, 7 runs (cell with vacuum): from 83 s (40 atoms, 16 k-points, 4 steps) to 4.2 min (80 atoms, 8 k-points, 4 steps) on 16 vCPUs (Intel Xeon), summing to 18 min.", "r²SCAN single point, 12 runs: from 34 s (20 atoms, 294 k-points) to 3.8 min (80 atoms, 18 k-points, cell with vacuum) on 16 vCPUs (Intel Xeon), summing to 21 min.", "Together these used 12 vCPU-hours.", "These runs were for 7 cuts of its faces together."]}}